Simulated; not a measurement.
{"material": "amorphous In₈₃W₁₇ oxide", "nominal_atomic_percent": {"In": 30.13, "O": 63.7, "W": 6.17}, "how_its_cells_were_made": "The learned potential PET-MAD-S 1.6 cooled 6 melts of about 100 atoms (starting temperature 3000 to 3600 K) at 65 to 80 K/ps, with its pressure corrected to DFT's, to 45% of their starting temperature, and then to 300 K in a few ps. VASP, in r²SCAN+rVV10 without spin, then relaxed each glass's atoms and volume at 0 K. Springs kept the hot anions from pairing. So fast a quench leaves more disorder than a real glass has, and the composition may really crystallise or unmix.", "cells": 6, "density": {"method": "The volume that VASP's r²SCAN+rVV10 gave after the learned potential's quench.", "known_error": "It was 4% from the measured density (root mean square) in 45 oxide glasses and dense films.", "g_per_cm3": 7.02}, "thermal_conductivity": {"method": "Calculated by the harmonic theory of Allen and Feldman, in r²SCAN+rVV10 without spin, by our plane-wave PAW DFT code. That relaxed each cell's atoms again at its volume, to 0.003 eV/Å, and found its force constants by perturbation theory, at 500 eV and Γ. They were interpolated to 4×4×4 wavevectors, with the long-ranged forces of the Born charges. A mode's diffusivity sums its couplings to the others by the heat flux, and we gave that sum's delta function a Gaussian's standard deviation of 0.96 to 1 meV, which is four spacings of the lower half of the modes. The modes have Bose–Einstein statistics, and the structure is frozen at every temperature. Anharmonicity, the long free paths of sound waves, any electrons' heat and a film's interfaces are left out.", "known_error": "It usually reads low, and it failed its check on films. For about 55 bulk oxide glasses at room temperature, it gave a median 0.8 of the measured value, and 0.65 to 1.1 for eight in ten. About a quarter of those were measured as diffusivities, which we multiplied by our own heat capacities. For 19 oxide and nitride films the median was 0.8 too, but that range was 0.5 to 1.6, and it predicted the changes between one laboratory's films no better than assuming none. In–Zn and In–Ga–Zn oxides read 0.45 to 0.75, and no oxide of Hf or Zr could be checked. Other temperatures are nearly unchecked, and the cold values can be much lower still, as Si₃N₄'s was at 100 K.", "numerical_tests": "In tests on three to fourteen oxide cells each, other k-points, a higher cutoff or HSE06 moved the value at 300 K by under 2%. Twice the atoms moved Al₂O₃'s by 2%, and SiO₂'s by −1 ± 8%. VASP's force constants, with our own sum, agreed within 3% in two cells.", "cautions": ["Some of these results are doubtful; see the notes after them."], "at_300_k_w_per_m_k": 0.714, "its_standard_error_over_the_cells": 0.02, "by_cell_at_300_k_w_per_m_k": {"1": 0.662, "2": 0.768, "3": 0.705, "4": 0.748, "5": 0.697, "6": 0.706}, "thermal_diffusivity_at_300_k_mm2_per_s": 0.294, "by_temperature_w_per_m_k": {"100 K": 0.412, "150 K": 0.534, "200 K": 0.617, "250 K": 0.674, "300 K": 0.714, "400 K": 0.762, "500 K": 0.789, "600 K": 0.805}, "notes_on_the_results": {"cautions": ["In cell 4, some interpolated modes away from Γ are imaginary, and are left out."]}}, "minimum_thermal_conductivity": {"method": "Cahill and Pohl's formula, for comparison, with the speeds of sound from Voigt's averages of VASP's r²SCAN+rVV10 elastic constants. For those a learned potential proposed how the ions follow a strain.", "known_error": "For about 75 oxides and nitrides, the value at 300 K was a median 1.0 times the measured one, and 0.7 to 1.6 for eight in ten. Such cells' Young's moduli average about a fifth under the measured ones, so the speeds are probably a tenth low.", "longitudinal_and_transverse_speeds_km_per_s": [4.47, 2.22], "at_300_k_w_per_m_k": 0.81, "at_high_temperature_w_per_m_k": 0.88}, "thermodynamics": {"method": "Our harmonic sums over the same r²SCAN+rVV10 modes of our DFT code, at constant volume.", "known_error": "They weren't checked against measurements. They leave out anharmonicity, expansion, the glass transition and the configurational entropy.", "heat_capacity_j_per_g_k": {"100 K": 0.16, "150 K": 0.229, "200 K": 0.28, "250 K": 0.318, "300 K": 0.346, "400 K": 0.381, "500 K": 0.401, "600 K": 0.413}, "vibrational_entropy_at_300_k_j_per_k_and_mole_of_atoms": 22.3, "zero_point_energy_mev_per_atom": 63.5}, "vibrations": {"method": "Our sums over the same harmonic r²SCAN+rVV10 modes and Allen–Feldman diffusivities of our DFT code, with the cells pooled. A participation ratio is 1 where all atoms share a mode's energy equally.", "known_error": "They weren't checked against measurements. In four cells of various glasses, VASP's wavenumbers agreed within about 5 cm⁻¹ (root mean square). So small a cell describes the lowest band poorly, and overstates a localised mode's participation ratio.", "columns": ["per cent of the modes", "their mean diffusivity in mm²/s", "per cent of the conductivity at 300 K", "their mean participation ratio at Γ", "per cent of the infrared intensity at Γ, by the Born charges of every cell"], "by_wavenumber_per_cm": {"0 to 50": [2.6, 0.689, 7.9, 0.22, 0.3], "50 to 100": [10.3, 0.428, 19.1, 0.28, 1.5], "100 to 150": [11.5, 0.376, 18.3, 0.32, 2.8], "150 to 200": [9.9, 0.324, 13.3, 0.36, 5.0], "200 to 250": [8.4, 0.241, 8.1, 0.37, 5.8], "250 to 300": [6.8, 0.203, 5.2, 0.34, 8.3], "300 to 350": [6.7, 0.226, 5.4, 0.29, 9.0], "350 to 400": [6.6, 0.244, 5.5, 0.28, 10.3], "400 to 450": [6.4, 0.237, 4.8, 0.26, 10.1], "450 to 500": [6.0, 0.226, 3.9, 0.22, 9.3], "500 to 550": [5.7, 0.209, 3.2, 0.2, 6.8], "550 to 600": [4.6, 0.17, 1.9, 0.16, 5.3], "600 to 650": [4.0, 0.157, 1.4, 0.13, 5.1], "650 to 700": [3.1, 0.142, 0.9, 0.1, 5.6], "700 to 750": [2.3, 0.174, 0.7, 0.09, 4.5], "750 to 800": [1.4, 0.137, 0.3, 0.09, 4.3], "800 to 850": [1.3, 0.139, 0.3, 0.08, 2.8], "850 to 900": [1.1, 0.041, 0.1, 0.05, 1.7], "900 to 950": [1.1, 0.015, 0.0, 0.03, 1.4], "950 to 1000": [0.1, 0.008, 0.0, 0.02, 0.1]}}, "dielectric_response": {"method": "Perturbation theory in r²SCAN+rVV10 by our DFT code, on a shifted 2×2×2 mesh, with the ions' part from the harmonic modes at Γ. One soft mode can dominate that part in a cell, so these are medians over every cell.", "known_error": "These weren't themselves checked against measurements. In 356 oxide cells both constants were a median 2% above those of a method in VASP, whose static constant erred by about 25% against measured oxides. That one was 1.6 to 1.8 times too high for five of nine films with much La or Zr, and only 0.4 to 0.6 of the four highest measured constants, those of Nb₂O₅, SrTa₂O₆, LaLuO₃ and a bismuth borate.", "electronic_dielectric_constant": 4.46, "static_dielectric_constant": 18.6, "mean_born_charges_e": {"In": 3.39, "O": -2.17, "W": 5.87}}, "run_times": ["r²SCAN+rVV10 relaxation, perturbation theory with a field and Allen–Feldman sums in our DFT code, 6 runs (99 to 103 atoms): 506 to 720 s each on 16 vCPUs (AMD EPYC)."]}